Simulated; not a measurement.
{"formula": "Ba2AlNpS6", "space_group": "Fm-3m", "property": "magnetic ground state among collinear orders", "method": {"name": "r²SCAN", "program": "dft", "known_error": "On compounds of Ce, Yb and the actinides in our tests, it told rightly whether a magnet has a net moment or is an antiferromagnet in 29 of 41, and gave moments to 30 of 43 that have no magnetic order."}, "notes": ["The moments are spins alone, and a site's is that within a sphere whose radius is about 0.4 of its atom's shortest bond.", "The values with spin–orbit coupling rest on a further run, with no atom moved and the spins started along c. All the others leave it out. A small change in an actinide's spin doesn't show that the coupling matters little.", "The polarisation is averaged over about 0.1 eV.", "A partly filled 5f shell has several states in r²SCAN, and a calculation can end in one that is up to 0.1 eV per atom above the lowest, with another gap and another ranking of the magnetic orders.", "The moments on neptunium are the spins alone, without the orbital moment, which opposes the spin and is usually as large or larger. The real moments on neptunium, and their order, may be quite different, or they may vanish.", "r²SCAN can give a metal moments that are too large, or that the real one lacks, and can choose the wrong order."], "caution": "Some of these results are doubtful; see the notes after them.", "structure": {"cell": {"a": 9.92}, "sites": [["Ba", "8c", 0.25, 0.25, 0.25], ["Al", "4a", 0, 0, 0], ["Np", "4b", 0.5, 0.5, 0.5], ["S", "24e", 0.2411, 0, 0]], "relaxed_in": "r²SCAN", "starting_structure": "a calculated one from the Alexandria database"}, "values": {"magnetic_order": "ferromagnetic", "kind_of_order_is_decided_in_this_method": true, "net_moment_μB_per_formula_unit": 2.0, "magnetisation_T": 0.095, "site_moments_μB": {"Np": 2.35, "S": -0.08}, "spin_polarisation_at_fermi_level_percent": 100, "whole_band_gap_of_the_insulating_spin_eV": 1.54, "with_spin_orbit": {"sizes_of_spin_moments_μB": {"Np": 2.12}, "net_spin_moment_μB_per_formula_unit": 1.87}, "without_it_on_the_same_k_points": {"sizes_of_spin_moments_μB": {"Np": 2.34}, "net_spin_moment_μB_per_formula_unit": 2.0}, "list_of_orders": [{"order": "parallel spins", "energy_meV_per_magnetic_atom": 0}, {"order": "spins opposed in 1/4 of the Np–Np pairs at 7.01 Å", "energy_meV_per_magnetic_atom": 4.6}, {"order": "spins opposed in half of the Np–Np pairs at 7.01 Å", "energy_meV_per_magnetic_atom": 12.9}, {"order": "spins opposed in 2/3 of the Np–Np pairs at 7.01 Å", "energy_meV_per_magnetic_atom": 217}]}, "ground_state": {"method": "r²SCAN", "program": "dft", "energy_above_hull_meV_per_atom": 126}, "notes_on_the_results": {"notes": ["By their coarse meshes of k-points, the list's energies can be several meV off.", "This is the lowest state found from five collinear starts. The list's distances and energies, per Np, are from rougher runs with fewer k-points, on the structure relaxed from parallel spins. With the two compared states relaxed and with the full k-points, the best other state of short period (spins opposed in half of the pairs at 7.01 Å) lies 7.1 meV per Np higher. An order that turns over less often, as with two layers up and two down, or unevenly, as with one spin in four, lies closer to parallel spins, at +5.1 meV per Np with the full k-points, but isn't counted as the best other state. The list leaves out the state without moments, which lies at +945.", "It is a half-metal, with its gap in the minority spin. r²SCAN puts the filled 5f levels of neptunium too high and the empty ones too low, which can close a gap, and then makes its magnetic order and spin polarisation unreliable."]}}